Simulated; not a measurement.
{"formula": "Ba2CrS4", "space_group": "Pnma", "property": "effective masses", "method": {"name": "r²SCAN+rVV10 without spin–orbit coupling or phonons, as the bare bands' conductivity masses, averaged over each edge's carriers at 300 K", "program": "The DFT code and BoltzTraP2 26.3.1", "known_error": "We have no test on magnets, whose masses depend strongly on the functional."}, "notes": ["A carrier's mass is the harmonic mean over directions.", "The distance to the next band is the least at one k-point, among the states within 0.1 eV of the edge.", "A density-of-states mass is that of one band with both spins which would hold as many carriers.", "Spin–orbit coupling splits a degenerate valence top, and can make the holes' density-of-states mass lighter.", "The moments are held in their order, which a real crystal may have lost at 300 K. Another order, even of nearly the same energy, can halve or double a heavy mass.", "Coordinates of k are in the reciprocal axes of the conventional cell.", "The remaining notes are on the crystal's structure and ground state.", "Without a U, the gap in r²SCAN+rVV10 of a compound with moments on an open d shell can be several times too narrow.", "r²SCAN+rVV10 can choose the wrong magnetic order, or give one to a crystal that really has none."], "caution": "Some of these results are doubtful; see the notes after them.", "values": {"electron_mass_mₑ": 1.3, "electron_masses_by_direction_mₑ": {"along b": 0.97, "along a": 1.2, "along c": 1.9}, "electron_density_of_states_mass_mₑ": 0.81, "effective_density_of_conduction_states_at_300_K_per_cm3": 1.8e+19, "conduction_bottom_at": "Γ", "distance_to_the_next_conduction_band_of_its_spin_eV": 0.02, "distance_to_the_conduction_bottom_of_the_other_spin_eV": 0.68, "hole_mass_mₑ": 1.4, "hole_masses_by_direction_mₑ": {"along b": 0.94, "along c": 1.4, "along a": 2.4}, "hole_density_of_states_mass_mₑ": 1.3, "effective_density_of_valence_states_at_300_K_per_cm3": 3.8e+19, "valence_top_at": "zone-boundary point k = (0, 0.5, 0)", "distance_to_the_next_valence_band_of_its_spin_eV": 0.0, "distance_to_the_valence_top_of_the_other_spin_eV": 0.98}, "structure": {"cell": {"a": 9.053, "b": 6.699, "c": 12.032}, "sites": [["Ba", "4c", 0.0248, 0.25, 0.1696], ["Ba", "4c", 0.3641, 0.25, 0.9067], ["Cr", "4c", 0.2694, 0.25, 0.5736], ["S", "4c", 0.0074, 0.25, 0.8994], ["S", "4c", 0.1931, 0.25, 0.4026], ["S", "8d", 0.1679, 0.5074, 0.6469]], "relaxed_in": "r²SCAN+rVV10", "starting_structure": "a calculated one from the Alexandria database"}, "ground_state": {"method": "r²SCAN+rVV10", "program": "dft", "energy_above_hull_meV_per_atom": 25, "magnetic_order": "ferromagnetic", "kind_of_order_is_decided_in_this_method": false}, "notes_on_the_results": {"notes": ["Two bands of one spin meet at the valence top, to within 5 meV.", "The gap of these bands, 0.47 eV, is well under HSE06's, 1.43, but HSE06 can overstate the gaps of such compounds, so either may be the nearer.", "The real crystal may be a metal, without these band edges.", "The remaining notes are on the crystal's structure and ground state.", "The magnetic order is undecided, since the lowest states are too close to rank with confidence.", "The gap depends on the order: in r²SCAN+rVV10 and on the same k-points, another state, with opposed spins and no net moment, has a gap that is 0.18 eV wider."]}, "run_times": {"this_property": ["r²SCAN+rVV10 single point with band energies, 6 runs (28 atoms, 48 k-points, spin-polarised): from 28 s (bands at 14 k-points) to 2.6 min (bands at 320 k-points) on 16 vCPUs (AMD EPYC), summing to 8.0 min.", "BoltzTraP2, band interpolation and Boltzmann transport (28 atoms, 10 bands, 372 irreducible k-points): 8 s on 4 vCPUs (AMD EPYC).", "Together these used 2.2 vCPU-hours."]}}